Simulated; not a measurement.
{"formula": "Sr2Cu2ZnO2Se2", "space_group": "I4/mmm", "property": "lattice thermal conductivity", "of": {"temperature_K": 300}, "method": {"name": "the phonons' Boltzmann equation with three-phonon, four-phonon and isotope scattering, and wave-like tunnelling between branches, on forces from r²SCAN", "program": "The DFT code, phono3py 4.13 and FourPhonon 1.3, with our own scripts for the force constants", "known_error": "In our tests near 300 K, some in PBEsol, crystals that were too anharmonic for this method or had imaginary modes came out at 0.3 to 4 times the measured value."}, "notes": ["The crystal is taken as perfectly ordered, and any mixing of its elements on one kind of site, as in a solid solution, would usually lower the conductivity, and greatly if their masses differ widely.", "Wavevectors q are in the reciprocal axes of the conventional cell.", "The remaining notes are on the crystal's structure and ground state.", "r²SCAN binds monovalent Cu in oxides too weakly against divalent Cu and the metal, by about 0.1 eV for each Cu atom in our test against measurement. So it makes Cu₂O unstable against CuO and Cu, though the real one is stable.", "r²SCAN puts Cu's and Ag's filled d levels too high, so such a compound's gap is typically 0.6 to 1.1 eV too narrow, and can close."], "caution": "Some of these results are doubtful; see the notes after them.", "values": {"conductivity_W_per_m_K": null}, "structure": {"cell": {"a": 4.051, "c": 18.444}, "sites": [["Sr", "4e", 0, 0, 0.4121], ["Cu", "4d", 0, 0.5, 0.25], ["Zn", "2a", 0, 0, 0], ["O", "4c", 0, 0.5, 0], ["Se", "4e", 0, 0, 0.1699]], "relaxed_in": "r²SCAN", "starting_structure": "a calculated one from the Alexandria database"}, "ground_state": {"method": "r²SCAN", "program": "dft", "energy_above_hull_meV_per_atom": 20, "magnetic_order": "none"}, "notes_on_the_results": {"notes": ["The conductivity isn't settled, since at 300 K the calculated widths of its phonons are on average 18.6% of their frequencies, counting none as over 100%, and we trust this perturbation theory only up to 8%. Without four-phonon scattering, whose calculated rates are unsure once they are so high, the mean width would be 9.6%. The fitted force constants give no imaginary phonon.", "The solution itself came to 1.09 W/(m K), as a mean over directions. That and the figures below may be far off, and count as no values. In our tests, crystals that were too anharmonic mostly came out at 0.4 to 0.9 times their measured conductivities, but CuI at 4 times. The force constants were fitted to the forces in 86 randomly displaced supercells, with Born charges found by perturbation theory with r²SCAN.", "By direction, the solution came to 1.50 W/(m K) in the plane of a and b, and 0.27 along c.", "The heat capacity is 2.28 MJ/(m³ K). In displacements as large as classical thermal motion's, the cubic forces are 22% of the harmonic ones. The strongest bonds set that figure, which says little of a loosely held atom. Over all the modes, most of which carry little heat, the phonons' widths are on average 18.6% of their frequencies, and would be 9.6% without four-phonon scattering. Four-phonon collisions make 18% of the scattering of those that carry the heat.", "Half of the heat is carried by phonons below 208 cm⁻¹, and nine tenths below 403, in a spectrum that reaches 586. Half is carried by free paths of over 1.1 nm, in modes that hold 10% of the heat capacity. Half is carried by phonons that are faster than 2.6 km/s, and half by those that live longer than 0.37 ps. These medians follow whichever modes still carry the heat, so more scattering can raise them. Those figures are of the mean over directions. In the worst one, half of the heat is carried by modes that hold 0.48% of the heat capacity, and the carriers' velocities have a median component that way of 1.2 km/s, and their lifetimes a median of 0.85 ps. In the best, those are 4.7%, 2.3 km/s and 0.35 ps.", "By frequency, in steps of 50 cm⁻¹ from zero, the shares of the heat are 7, 11, 17, 11, 16, 13, 7, 7, 5 and 3%, with 3% above 500. By branch, counted from the lowest at each wavevector, the first 6 carry 3, 2, 3, 1, 2 and 1%, and the other 21 together 87%.", "These are the 8 modes with the largest shares of the heat on this mesh of 1,014 wavevectors, each with its number of equivalent wavevectors, its frequency, speed and lifetime, and their joint share: branch 25 at q = (5/13, 4/13, 2/3), ×16, 298 cm⁻¹, 11 km/s, 0.13 ps, 1.0%; branch 25 at q = (5/13, 4/13, 1/3), ×16, 298 cm⁻¹, 11 km/s, 0.13 ps, 1.0%; branch 18 at q = (6/13, 5/13, 1/3), ×16, 172 cm⁻¹, 8.2 km/s, 0.21 ps, 0.8%; branch 17 at q = (6/13, 5/13, 2/3), ×16, 172 cm⁻¹, 8.1 km/s, 0.20 ps, 0.8%; branch 25 at q = (6/13, 3/13, 1/3), ×16, 335 cm⁻¹, 11 km/s, 0.10 ps, 0.7%; branch 25 at q = (6/13, 3/13, 2/3), ×16, 335 cm⁻¹, 11 km/s, 0.10 ps, 0.7%; branch 1 at q = (1/13, 0, 1/3), ×8, 20 cm⁻¹, 2.1 km/s, 3.4 ps, 0.7%; branch 25 at q = (5/13, 3/13, 2/3), ×16, 356 cm⁻¹, 10.0 km/s, 0.13 ps, 0.7%. The modes nearest Γ also stand for the longer waves that the mesh misses, so their shares, and those of the lowest frequencies, depend on the mesh. The four-phonon rates are sampled at random, so the lifetime and share of a mode that is scattered mostly that way can be far off.", "It would be 56% higher without four-phonon scattering, the same with one isotope of each element, and 3% lower by relaxation times, which treat every collision as resisting the flow. The rise without four-phonon scattering is more than those collisions' share suggests, partly since it rests on modes with little other scattering, which are sampled coarsely. Tunnelling between modes gives 28% of it, or 0.31 W/(m K), which is left out of the shares of the heat above. In grains of 100 nm, whose walls scatter every phonon, it is 1.08 W/(m K), or 99% as much. That includes 0.31 W/(m K) of tunnelling, which was calculated again with the walls' scattering added to the modes' widths. Of the heat in those grains, tunnelling aside, half is carried below 208 cm⁻¹ and nine tenths below 403, and the lowest three branches carry 8%. With tunnelling, the conductivity within such a grain is 1.49 W/(m K) along a, 1.49 along b and 0.26 along c. Tunnelling isn't calculated again for the mean values without four-phonon scattering and with one isotope of each element, but is held at 0.31 W/(m K).", "By the fitted force constants, the lowest optical mode at Γ is 37 cm⁻¹, moving the atoms mostly perpendicular to c, with 66% of its kinetic energy on Cu and 30% on Se; and the lowest mode of the waves that double the cell, at the zone-boundary point q = (0, 0, 1), is 18 cm⁻¹, moving the atoms mostly perpendicular to c, with 42% of its kinetic energy on Cu, 27% on Se and 20% on Sr. Under 40 cm⁻¹ the fit can be off by tens of cm⁻¹, and can hide a weak instability. A mode can be low because its atoms are heavy, so these shares needn't show which atom is held most loosely.", "At 300 K its phonons are strongly damped. Heat then also shifts their frequencies, which is left out, and can change the value by a third or more.", "A separate calculation of its harmonic spectrum, by frozen waves, found no imaginary mode at its own wavevectors."]}, "run_times": {"this_property": ["Drawing of randomly displaced supercells: 1 s on 4 vCPUs (AMD EPYC).", "r²SCAN single point, 50 runs: from 7 s (45 atoms, 2×2×2 k-mesh) to 29 s (45 atoms, 3×3×3 k-mesh) on 16 vCPUs (AMD EPYC), summing to 10 min.", "r²SCAN single point, 40 runs: from 17 s (27 atoms, 12 k-points) to 35 s (36 atoms, 12 k-points) on 4 vCPUs (AMD EPYC), summing to 17 min.", "r²SCAN DFPT permittivity and Born charges with their ground state (9 atoms, 144 k-points, 576-point k-mesh for the density and further k-points of its own for the field's response): 33 s on 16 vCPUs (AMD EPYC).", "phono3py and FourPhonon, phonon Boltzmann transport with three-phonon scattering and randomly sampled four-phonon processes, after a fit of force constants to given forces (9 atoms, 1,014 three-phonon q-points): 3.7 min on 16 vCPUs (AMD EPYC).", "Together these used 4.9 vCPU-hours."]}}